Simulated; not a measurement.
{"material": "amorphous Al₇₆B₁₈Si₆ oxide", "nominal_atomic_percent": {"Al": 30.04, "B": 7.11, "O": 60.47, "Si": 2.37}, "how_its_cells_were_made": "The learned potential PET-MAD-S 1.6 cooled 6 melts of about 99 atoms (starting temperature 3200 to 3700 K) at 87 to 100 K/ps, with its pressure corrected to DFT's, to 45% of their starting temperature, and then to 300 K in a few ps. VASP, in r²SCAN+rVV10 without spin, then relaxed each glass's atoms and volume at 0 K. Springs kept the hot anions from pairing. So fast a quench leaves more disorder than a real glass has, and the composition may really crystallise or unmix.", "cell": "Number 1 of 6. One cell's values scatter about the glass's.", "atoms_in_the_cell": {"Al": 29, "B": 7, "O": 58, "Si": 2}, "structure": {"method": "A learned potential's quench, last relaxed in r²SCAN+rVV10 by our DFT code.", "cubic_cell_side_angstrom": 10.027, "positions_angstrom": {"Al": [[3.45, 8.96, 4.47], [8.12, 4.38, 6.18], [1.45, 3.48, 2.86], [4.63, 6.98, 1.26], [8.71, 0.0, 4.32], [5.96, 0.46, 8.43], [7.55, 8.4, 9.48], [5.49, 3.6, 8.71], [0.91, 7.61, 3.21], [1.1, 5.19, 5.45], [2.69, 9.72, 1.54], [9.08, 9.71, 7.15], [1.59, 6.32, 8.14], [3.6, 1.59, 6.47], [6.52, 1.54, 5.56], [5.66, 6.75, 5.75], [3.19, 4.71, 0.35], [1.43, 6.59, 0.77], [6.79, 5.94, 3.5], [8.3, 8.35, 2.14], [3.49, 5.73, 3.52], [4.22, 2.67, 1.55], [9.44, 3.18, 0.35], [0.51, 8.99, 9.99], [5.36, 9.87, 1.8], [7.37, 2.63, 2.66], [9.45, 2.35, 5.04], [8.92, 5.24, 1.93], [6.0, 6.4, 9.12]], "B": [[3.79, 4.82, 6.43], [4.72, 2.98, 4.15], [6.8, 1.7, 0.39], [9.91, 7.19, 5.94], [8.09, 5.27, 8.94], [6.27, 9.06, 4.05], [2.0, 0.92, 4.25]], "O": [[2.96, 6.02, 1.69], [7.06, 9.94, 5.02], [0.29, 10.02, 8.37], [4.28, 5.59, 5.33], [5.15, 6.21, 2.82], [4.96, 9.57, 3.74], [6.65, 4.79, 9.2], [4.38, 3.74, 3.08], [8.13, 2.08, 0.83], [4.31, 3.41, 9.95], [4.09, 8.62, 1.44], [2.43, 4.93, 6.68], [7.81, 2.63, 6.0], [9.56, 0.71, 5.76], [9.95, 3.66, 2.02], [4.62, 9.35, 8.41], [0.39, 6.29, 6.84], [1.77, 5.26, 9.55], [7.54, 9.57, 8.07], [2.81, 7.49, 7.79], [7.91, 6.69, 2.36], [1.99, 4.77, 3.95], [7.58, 4.37, 2.86], [9.2, 8.28, 6.19], [1.44, 8.36, 1.51], [5.33, 1.23, 6.83], [8.85, 8.87, 0.56], [1.24, 2.07, 4.11], [2.63, 7.48, 3.89], [5.48, 7.01, 7.51], [2.55, 1.59, 7.84], [3.94, 0.97, 1.65], [2.52, 3.34, 1.5], [0.25, 6.73, 4.68], [0.46, 2.51, 9.21], [8.57, 1.67, 3.61], [8.84, 4.86, 0.14], [6.4, 0.24, 0.29], [6.2, 7.65, 0.37], [0.33, 6.28, 2.11], [1.72, 0.36, 0.16], [9.74, 4.06, 5.34], [6.45, 7.69, 4.46], [0.75, 7.41, 9.33], [4.67, 4.18, 7.27], [6.99, 5.49, 5.32], [4.35, 8.32, 5.88], [6.42, 2.11, 9.02], [5.97, 2.37, 4.1], [8.55, 4.65, 7.79], [2.19, 10.02, 3.27], [4.42, 6.0, 9.81], [3.87, 2.75, 5.18], [2.68, 0.44, 5.39], [6.94, 9.33, 2.7], [7.85, 6.76, 8.81], [9.53, 8.85, 3.33], [6.03, 2.23, 1.53]], "Si": [[1.34, 1.24, 8.83], [4.2, 8.13, 7.49]]}}, "density": {"method": "The volume that VASP's r²SCAN+rVV10 gave after the learned potential's quench.", "known_error": "It was 4% from the measured density (root mean square) in 45 oxide glasses and dense films.", "g_per_cm3": 3.03}, "thermal_conductivity": {"method": "Calculated by the harmonic theory of Allen and Feldman, in r²SCAN+rVV10 without spin, by our plane-wave PAW DFT code. That relaxed the cell's atoms again at its volume, to 0.003 eV/Å, and found its force constants by perturbation theory, at 500 eV and Γ. They were interpolated to 4×4×4 wavevectors, with the long-ranged forces of the Born charges. A mode's diffusivity sums its couplings to the others by the heat flux, and we gave that sum's delta function a Gaussian's standard deviation of 1.7 meV, which is four spacings of the lower half of the modes. The modes have Bose–Einstein statistics, and the structure is frozen at every temperature. Anharmonicity, the long free paths of sound waves, any electrons' heat and a film's interfaces are left out.", "known_error": "It usually reads low, and it failed its check on films. For about 55 bulk oxide glasses at room temperature, it gave a median 0.8 of the measured value, and 0.65 to 1.1 for eight in ten. About a quarter of those were measured as diffusivities, which we multiplied by our own heat capacities. For 19 oxide and nitride films the median was 0.8 too, but that range was 0.5 to 1.6, and it predicted the changes between one laboratory's films no better than assuming none. In–Zn and In–Ga–Zn oxides read 0.45 to 0.75, and no oxide of Hf or Zr could be checked. Other temperatures are nearly unchecked, and the cold values can be much lower still, as Si₃N₄'s was at 100 K.", "cautions": ["Some of these results are doubtful; see the notes after them."], "at_300_k_w_per_m_k": 1.34, "along_x_y_and_z_at_300_k_w_per_m_k": [1.31, 1.34, 1.38], "by_temperature_w_per_m_k": {"100 K": 0.516, "150 K": 0.814, "200 K": 1.05, "250 K": 1.22, "300 K": 1.34, "400 K": 1.51, "500 K": 1.61, "600 K": 1.67}, "notes_on_the_results": {"cautions": ["In this cell, halving or doubling the Gaussian changes the value at 100 K by 11%."]}}, "dielectric_response": {"method": "Perturbation theory in r²SCAN+rVV10 by our DFT code, on a shifted 2×2×2 mesh, with the ions' part from the harmonic modes at Γ. One soft mode can dominate that part in a cell.", "known_error": "These weren't themselves checked against measurements. In 356 oxide cells both constants were a median 2% above those of a method in VASP, whose static constant erred by about 25% against measured oxides. That one was 1.6 to 1.8 times too high for five of nine films with much La or Zr, and only 0.4 to 0.6 of the four highest measured constants, those of Nb₂O₅, SrTa₂O₆, LaLuO₃ and a bismuth borate.", "electronic_dielectric_constant": 2.72, "static_dielectric_constant": 7.88, "mean_born_charges_e": {"Al": 2.8, "B": 2.28, "O": -1.78, "Si": 3.16}}, "run_times": ["r²SCAN+rVV10 relaxation, perturbation theory with a field and Allen–Feldman sums in our DFT code (96 atoms): 350 s on 16 vCPUs (AMD EPYC)."]}